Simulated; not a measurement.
{"material": "amorphous Ta₀.₉Si₀.₁O₂.₄₅ on GaN", "family": "amorphous insulators on GaN and silicon carbide", "design": {"channel": "GaN", "host": "Ta", "guest": "Si", "share": 0.1, "nitrogen": 0}, "what": "one periodic stack of amorphous Ta₀.₉Si₀.₁O₂.₄₅ and GaN(0001), with two interfaces", "formula": "Ga120Ta28H18N120O85Si3", "method": "Quenched from the melt with the learned potential PET-MAD, and partly relaxed in r²SCAN with the channel's inner planes held. The barriers use this stack's line-up, HSE06 edges for the channel, and dielectric-dependent PBE0 edges for the vibrating glass. The channel is two mirrored halves, whose backs are capped with hydrogen and face each other across a gap.", "check_against_measurements": {"summary": "Barriers for holes were compared with 18 photoemission values from three groups, mostly of simple oxides on GaN. A change of insulator within one group's values was 0.63 eV off, against 1.03 eV for predicting no change, but among the metal oxides alone it was hardly better than predicting no change. Barriers for electrons failed the same check (1.6 eV off, no better than no change), and oxynitrides, the interface's own dipole and the other properties are unchecked.", "properties": {"barrier for holes": {"bar": "missed, with an error in a change of 0.63 eV, where 0.5 was allowed and predicting no change gives 1.03", "least_change_taken_as_resolved": "0.65 eV"}}, "failed": {"barrier for electrons": "an error in a change of 1.63 eV, against a bar of 0.50 and 1.60 for predicting no change"}}, "known_limit": "Against 12 measured cases on GaN and SiC, ten of this method's conduction edges were within about 0.8 eV, as often high as low. MgO's was about 3 eV too low, and that of an oxide of Al and Ti 1.5 eV too high. So a change in the barrier for electrons between insulators was no better than predicting none.", "caveats": ["By our own rule, a cell is partly crystallised if its cations' strongest Bragg peak is over half a perfect crystal's. Glassy ones have 0.15 to 0.4 of it, and some lie between.", "The hybrid's gaps of these glasses can miss those of real films by about 2 eV either way. Silica's is 9.9 eV against a measured 8.9 (Afanas'ev and Stesmans, 2000), and MgO's barriers on GaN are 2.3 eV for holes and 0.1 for electrons, against a measured 1.2 and 2.8 (Supardan and colleagues, 2019)."], "against_photoemission": "This very pair wasn't compared. In the check's Ta₂O₅ on GaN, the insulator's conduction edge over the channel's valence edge is 0.78 eV above one group's measured value, and the barrier for holes is 0.44 eV above one group's measured value. This design may miss by another amount.", "quench_ps": 13.8, "partly_crystallised": false, "strongest_bragg_peak_of_the_cations": 0.261, "barriers_ev": {"electrons": 1.68, "holes": 0.953}, "r2scan_gap_at_one_k_point_ev": 1.924, "largest_force_left_ev_angstrom": 0.112, "structure_from_learned_potential": {"lattice_angstrom": [[9.567, 5.524, 0.0], [-9.567, 5.524, 0.0], [0.0, 0.0, 46.648]], "sites_fractional": [["Ga", 0.998, 0.4972, 0.6007], ["Ga", 0.165, 0.8341, 0.601], ["Ga", 0.9965, 0.9981, 0.6007], ["Ga", 0.164, 0.3347, 0.6004], ["Ga", 0.3365, 0.671, 0.6047], ["Ga", 0.3334, 0.1687, 0.6028], ["Ga", 0.4978, 0.4969, 0.6019], ["Ga", 0.6657, 0.8384, 0.6018], ["Ga", 0.4941, 0.0009, 0.6018], ["Ga", 0.6665, 0.3321, 0.6], ["Ga", 0.8318, 0.6656, 0.6006], ["Ga", 0.8314, 0.166, 0.6005], ["N", 0.1674, 0.6664, 0.5894], ["N", 0.3304, 0.0024, 0.5874], ["N", 0.1659, 0.1664, 0.5887], ["N", 0.3337, 0.5035, 0.5889], ["N", 0.4979, 0.8357, 0.5878], ["N", 0.4984, 0.3319, 0.5873], ["N", 0.6639, 0.6682, 0.5892], ["N", 0.8323, 0.9997, 0.587], ["N", 0.6625, 0.1629, 0.5876], ["N", 0.8335, 0.5003, 0.5865], ["N", 0.998, 0.8321, 0.5874], ["N", 0.9978, 0.3332, 0.5862], ["Ga", 0.1675, 0.6665, 0.5466], ["Ga", 0.3335, 0.0009, 0.5459], ["Ga", 0.1671, 0.1666, 0.5462], ["Ga", 0.3337, 0.5014, 0.5466], ["Ga", 0.4994, 0.8335, 0.5463], ["Ga", 0.4995, 0.3328, 0.5458], ["Ga", 0.6661, 0.667, 0.5464], ["Ga", 0.833, 0.9998, 0.5456], ["Ga", 0.6659, 0.1657, 0.5458], ["Ga", 0.8336, 0.5, 0.5454], ["Ga", 0.9999, 0.833, 0.5457], ["Ga", 0.9996, 0.3334, 0.5452], ["N", 0.0, 0.5, 0.5321], ["N", 0.1667, 0.8333, 0.5321], ["N", 0.0, 0.0, 0.5321], ["N", 0.1667, 0.3333, 0.5321], ["N", 0.3333, 0.6667, 0.5321], ["N", 0.3333, 0.1667, 0.5321], ["N", 0.5, 0.5, 0.5321], ["N", 0.6667, 0.8333, 0.5321], ["N", 0.5, 0.0, 0.5321], ["N", 0.6667, 0.3333, 0.5321], ["N", 0.8333, 0.6667, 0.5321], ["N", 0.8333, 0.1667, 0.5321], ["Ga", 0.0, 0.5, 0.4901], ["Ga", 0.1667, 0.8333, 0.4901], ["Ga", 0.0, 0.0, 0.4901], ["Ga", 0.1667, 0.3333, 0.4901], ["Ga", 0.3333, 0.6667, 0.4901], ["Ga", 0.3333, 0.1667, 0.4901], ["Ga", 0.5, 0.5, 0.4901], ["Ga", 0.6667, 0.8333, 0.4901], ["Ga", 0.5, 0.0, 0.4901], ["Ga", 0.6667, 0.3333, 0.4901], ["Ga", 0.8333, 0.6667, 0.4901], ["Ga", 0.8333, 0.1667, 0.4901], ["N", 0.1667, 0.6667, 0.4764], ["N", 0.3333, 1.0, 0.4764], ["N", 0.1667, 0.1667, 0.4764], ["N", 0.3333, 0.5, 0.4764], ["N", 0.5, 0.8333, 0.4764], ["N", 0.5, 0.3333, 0.4764], ["N", 0.6667, 0.6667, 0.4764], ["N", 0.8333, 1.0, 0.4764], ["N", 0.6667, 0.1667, 0.4764], ["N", 0.8333, 0.5, 0.4764], ["N", 0.0, 0.8333, 0.4764], ["N", 1.0, 0.3333, 0.4764], ["Ga", 0.1667, 0.6667, 0.4344], ["Ga", 0.3333, 1.0, 0.4344], ["Ga", 0.1667, 0.1667, 0.4344], ["Ga", 0.3333, 0.5, 0.4344], ["Ga", 0.5, 0.8333, 0.4344], ["Ga", 0.5, 0.3333, 0.4344], ["Ga", 0.6667, 0.6667, 0.4344], ["Ga", 0.8333, 1.0, 0.4344], ["Ga", 0.6667, 0.1667, 0.4344], ["Ga", 0.8333, 0.5, 0.4344], ["Ga", 0.0, 0.8333, 0.4344], ["Ga", 1.0, 0.3333, 0.4344], ["N", 0.0, 0.5, 0.4207], ["N", 0.1667, 0.8333, 0.4207], ["N", 0.0, 0.0, 0.4207], ["N", 0.1667, 0.3333, 0.4207], ["N", 0.3333, 0.6667, 0.4207], ["N", 0.3333, 0.1667, 0.4207], ["N", 0.5, 0.5, 0.4207], ["N", 0.6667, 0.8333, 0.4207], ["N", 0.5, 0.0, 0.4207], ["N", 0.6667, 0.3333, 0.4207], ["N", 0.8333, 0.6667, 0.4207], ["N", 0.8333, 0.1667, 0.4207], ["Ga", 0.0, 0.5, 0.3788], ["Ga", 0.1667, 0.8333, 0.3788], ["Ga", 0.0, 0.0, 0.3788], ["Ga", 0.1667, 0.3333, 0.3788], ["Ga", 0.3333, 0.6667, 0.3788], ["Ga", 0.3333, 0.1667, 0.3788], ["Ga", 0.5, 0.5, 0.3788], ["Ga", 0.6667, 0.8333, 0.3788], ["Ga", 0.5, 0.0, 0.3788], ["Ga", 0.6667, 0.3333, 0.3788], ["Ga", 0.8333, 0.6667, 0.3788], ["Ga", 0.8333, 0.1667, 0.3788], ["N", 0.1667, 0.6667, 0.3651], ["N", 0.3333, 1.0, 0.3651], ["N", 0.1667, 0.1667, 0.3651], ["N", 0.3333, 0.5, 0.3651], ["N", 0.5, 0.8333, 0.3651], ["N", 0.5, 0.3333, 0.3651], ["N", 0.6667, 0.6667, 0.3651], ["N", 0.8333, 1.0, 0.3651], ["N", 0.6667, 0.1667, 0.3651], ["N", 0.8333, 0.5, 0.3651], ["N", 0.0, 0.8333, 0.3651], ["N", 1.0, 0.3333, 0.3651], ["H", 0.3333, 1.0, 0.3432], ["H", 0.1667, 0.1667, 0.3432], ["H", 0.3333, 0.5, 0.3432], ["H", 0.5, 0.8333, 0.3432], ["H", 0.6667, 0.6667, 0.3432], ["H", 0.6667, 0.1667, 0.3432], ["H", 0.8333, 0.5, 0.3432], ["H", 0.0, 0.8333, 0.3432], ["H", 1.0, 0.3333, 0.3432], ["Ga", 0.9966, 0.4945, 0.0006], ["Ga", 0.17, 0.8282, 0.0012], ["Ga", 0.0058, 0.9957, 0.9986], ["Ga", 0.1642, 0.3309, 0.0027], ["Ga", 0.3377, 0.6688, 0.9988], ["Ga", 0.3337, 0.1676, 0.9997], ["Ga", 0.5026, 0.5029, 0.0], ["Ga", 0.6685, 0.8338, 0.0001], ["Ga", 0.5025, 0.0008, 0.0001], ["Ga", 0.6658, 0.3312, 0.003], ["Ga", 0.8361, 0.6646, 0.0026], ["Ga", 0.834, 0.1657, 0.002], ["N", 0.1669, 0.659, 0.0137], ["N", 0.335, 0.0013, 0.0133], ["N", 0.1662, 0.164, 0.0138], ["N", 0.3338, 0.5002, 0.0131], ["N", 0.5023, 0.8341, 0.0141], ["N", 0.4983, 0.3345, 0.0134], ["N", 0.6698, 0.6683, 0.014], ["N", 0.8392, 0.9984, 0.0126], ["N", 0.666, 0.1636, 0.0151], ["N", 0.8328, 0.4976, 0.0153], ["N", 0.0048, 0.8318, 0.014], ["N", 0.9985, 0.3307, 0.0152], ["Ga", 0.1669, 0.6651, 0.0556], ["Ga", 0.334, 0.0006, 0.0554], ["Ga", 0.1664, 0.1656, 0.0557], ["Ga", 0.3337, 0.5009, 0.0554], ["Ga", 0.5002, 0.8335, 0.0556], ["Ga", 0.4992, 0.3335, 0.0557], ["Ga", 0.667, 0.6671, 0.0559], ["Ga", 0.8345, 0.9995, 0.0552], ["Ga", 0.6662, 0.1656, 0.0564], ["Ga", 0.8338, 0.4997, 0.0565], ["Ga", 0.0012, 0.8339, 0.0559], ["Ga", 0.9995, 0.3333, 0.0565], ["N", 0.0, 0.5, 0.0694], ["N", 0.1667, 0.8333, 0.0694], ["N", 0.0, 0.0, 0.0694], ["N", 0.1667, 0.3333, 0.0694], ["N", 0.3333, 0.6667, 0.0694], ["N", 0.3333, 0.1667, 0.0694], ["N", 0.5, 0.5, 0.0694], ["N", 0.6667, 0.8333, 0.0694], ["N", 0.5, 0.0, 0.0694], ["N", 0.6667, 0.3333, 0.0694], ["N", 0.8333, 0.6667, 0.0694], ["N", 0.8333, 0.1667, 0.0694], ["Ga", 0.0, 0.5, 0.1114], ["Ga", 0.1667, 0.8333, 0.1114], ["Ga", 0.0, 0.0, 0.1114], ["Ga", 0.1667, 0.3333, 0.1114], ["Ga", 0.3333, 0.6667, 0.1114], ["Ga", 0.3333, 0.1667, 0.1114], ["Ga", 0.5, 0.5, 0.1114], ["Ga", 0.6667, 0.8333, 0.1114], ["Ga", 0.5, 0.0, 0.1114], ["Ga", 0.6667, 0.3333, 0.1114], ["Ga", 0.8333, 0.6667, 0.1114], ["Ga", 0.8333, 0.1667, 0.1114], ["N", 0.1667, 0.6667, 0.1251], ["N", 0.3333, 1.0, 0.1251], ["N", 0.1667, 0.1667, 0.1251], ["N", 0.3333, 0.5, 0.1251], ["N", 0.5, 0.8333, 0.1251], ["N", 0.5, 0.3333, 0.1251], ["N", 0.6667, 0.6667, 0.1251], ["N", 0.8333, 1.0, 0.1251], ["N", 0.6667, 0.1667, 0.1251], ["N", 0.8333, 0.5, 0.1251], ["N", 0.0, 0.8333, 0.1251], ["N", 1.0, 0.3333, 0.1251], ["Ga", 0.1667, 0.6667, 0.167], ["Ga", 0.3333, 1.0, 0.167], ["Ga", 0.1667, 0.1667, 0.167], ["Ga", 0.3333, 0.5, 0.167], ["Ga", 0.5, 0.8333, 0.167], ["Ga", 0.5, 0.3333, 0.167], ["Ga", 0.6667, 0.6667, 0.167], ["Ga", 0.8333, 1.0, 0.167], ["Ga", 0.6667, 0.1667, 0.167], ["Ga", 0.8333, 0.5, 0.167], ["Ga", 0.0, 0.8333, 0.167], ["Ga", 1.0, 0.3333, 0.167], ["N", 0.0, 0.5, 0.1808], ["N", 0.1667, 0.8333, 0.1808], ["N", 0.0, 0.0, 0.1808], ["N", 0.1667, 0.3333, 0.1808], ["N", 0.3333, 0.6667, 0.1808], ["N", 0.3333, 0.1667, 0.1808], ["N", 0.5, 0.5, 0.1808], ["N", 0.6667, 0.8333, 0.1808], ["N", 0.5, 0.0, 0.1808], ["N", 0.6667, 0.3333, 0.1808], ["N", 0.8333, 0.6667, 0.1808], ["N", 0.8333, 0.1667, 0.1808], ["Ga", 0.0, 0.5, 0.2227], ["Ga", 0.1667, 0.8333, 0.2227], ["Ga", 0.0, 0.0, 0.2227], ["Ga", 0.1667, 0.3333, 0.2227], ["Ga", 0.3333, 0.6667, 0.2227], ["Ga", 0.3333, 0.1667, 0.2227], ["Ga", 0.5, 0.5, 0.2227], ["Ga", 0.6667, 0.8333, 0.2227], ["Ga", 0.5, 0.0, 0.2227], ["Ga", 0.6667, 0.3333, 0.2227], ["Ga", 0.8333, 0.6667, 0.2227], ["Ga", 0.8333, 0.1667, 0.2227], ["N", 0.1667, 0.6667, 0.2364], ["N", 0.3333, 1.0, 0.2364], ["N", 0.1667, 0.1667, 0.2364], ["N", 0.3333, 0.5, 0.2364], ["N", 0.5, 0.8333, 0.2364], ["N", 0.5, 0.3333, 0.2364], ["N", 0.6667, 0.6667, 0.2364], ["N", 0.8333, 1.0, 0.2364], ["N", 0.6667, 0.1667, 0.2364], ["N", 0.8333, 0.5, 0.2364], ["N", 0.0, 0.8333, 0.2364], ["N", 1.0, 0.3333, 0.2364], ["H", 0.3333, 1.0, 0.2583], ["H", 0.1667, 0.1667, 0.2583], ["H", 0.3333, 0.5, 0.2583], ["H", 0.5, 0.8333, 0.2583], ["H", 0.6667, 0.6667, 0.2583], ["H", 0.6667, 0.1667, 0.2583], ["H", 0.8333, 0.5, 0.2583], ["H", 0.0, 0.8333, 0.2583], ["H", 1.0, 0.3333, 0.2583], ["O", 0.2223, 0.8846, 0.8667], ["O", 0.3705, 0.3187, 0.8023], ["O", 0.4814, 0.4547, 0.6404], ["Ta", 0.4811, 0.4669, 0.7768], ["Si", 0.296, 0.9882, 0.8393], ["Ta", 0.182, 0.059, 0.9327], ["O", 0.6526, 0.4106, 0.6866], ["O", 0.343, 0.1679, 0.6435], ["Ta", 0.4364, 0.6976, 0.8039], ["O", 0.3214, 0.6186, 0.7256], ["O", 0.1002, 0.5352, 0.8096], ["O", 0.5488, 0.6178, 0.8068], ["Ta", 0.1303, 0.8972, 0.7738], ["Ta", 0.2016, 0.1563, 0.8147], ["O", 0.9726, 0.4812, 0.8607], ["O", 0.5681, 0.662, 0.7516], ["O", 0.8107, 0.8421, 0.6957], ["Ta", 0.6291, 0.6872, 0.7145], ["O", 0.1713, 0.4269, 0.8771], ["O", 0.5047, 0.9934, 0.9599], ["O", 0.0275, 0.7233, 0.7943], ["O", 0.9826, 0.3601, 0.9116], ["O", 0.5179, 0.5483, 0.9614], ["O", 0.3336, 0.1477, 0.8441], ["Ta", 0.3288, 0.6177, 0.8799], ["O", 0.6271, 0.4291, 0.7723], ["O", 0.29, 0.9784, 0.9206], ["Ta", 0.1477, 0.3542, 0.9258], ["Ta", 0.9714, 0.9798, 0.6784], ["Ta", 0.0995, 0.3933, 0.7842], ["O", 0.9685, 0.9681, 0.6397], ["O", 0.8473, 0.1785, 0.639], ["O", 0.1283, 0.4278, 0.6915], ["O", 0.0182, 0.7286, 0.9077], ["O", 0.3151, 0.5149, 0.9246], ["O", 0.8097, 0.1618, 0.9624], ["Ta", 0.5271, 0.6765, 0.9346], ["Ta", 0.5199, 0.8669, 0.6635], ["Ta", 0.8288, 0.4949, 0.6605], ["O", 0.1116, 0.2728, 0.8087], ["O", 0.1389, 0.3372, 0.6388], ["O", 0.1718, 0.2077, 0.9125], ["Ta", 0.8001, 0.3302, 0.9398], ["O", 0.4627, 0.9922, 0.6421], ["Si", 0.0624, 0.8225, 0.8777], ["O", 0.1228, 0.0667, 0.7787], ["O", 0.4964, 0.6398, 0.8913], ["O", 0.3111, 0.52, 0.785], ["O", 0.3264, 0.9941, 0.7699], ["O", 0.3423, 0.8729, 0.6924], ["O", 0.1414, 0.9817, 0.6878], ["O", 0.6216, 0.1741, 0.7904], ["O", 0.9857, 0.8422, 0.7455], ["O", 0.0397, 0.9482, 0.8919], ["O", 0.3753, 0.3859, 0.7441], ["O", 0.58, 0.8878, 0.7997], ["O", 0.8341, 0.64, 0.6396], ["Ta", 0.2988, 0.9896, 0.6668], ["O", 0.6681, 0.8457, 0.96], ["O", 0.9022, 0.3131, 0.7803], ["O", 0.9627, 0.7181, 0.853], ["O", 0.3748, 0.7118, 0.6435], ["O", 0.0371, 0.9743, 0.959], ["O", 0.6958, 0.1647, 0.9156], ["O", 0.0652, 0.0907, 0.8443], ["Ta", 0.7053, 0.0159, 0.9332], ["O", 0.2793, 0.7212, 0.9033], ["O", 0.545, 0.7939, 0.6987], ["Ta", 0.2628, 0.4254, 0.7161], ["O", 0.8624, 0.6598, 0.9637], ["O", 0.6812, 0.3424, 0.6387], ["O", 0.7564, 0.6225, 0.7242], ["O", 0.3443, 0.7634, 0.7758], ["Ta", 0.942, 0.6647, 0.7284], ["O", 0.663, 0.3135, 0.9641], ["O", 0.1597, 0.7664, 0.7394], ["O", 0.8558, 0.0302, 0.9138], ["O", 0.1303, 0.3154, 0.9635], ["O", 0.6788, 0.2491, 0.7362], ["Ta", 0.6521, 0.2225, 0.6974], ["O", 0.2091, 0.8073, 0.9636], ["O", 0.3828, 0.7065, 0.9596], ["O", 0.8426, 0.3375, 0.6849], ["O", 0.7097, 0.6999, 0.9197], ["O", 0.8987, 0.5108, 0.7505], ["O", 0.9162, 0.2062, 0.866], ["O", 0.3633, 0.6816, 0.8422], ["O", 0.6593, 0.8736, 0.6407], ["Ta", 0.841, 0.6459, 0.9254], ["O", 0.9769, 0.474, 0.641], ["O", 0.5347, 0.8619, 0.9179], ["O", 0.8074, 0.4571, 0.8109], ["O", 0.512, 0.9525, 0.7438], ["O", 0.1804, 0.8655, 0.6399], ["Ta", 0.9741, 0.5894, 0.8246], ["O", 0.3103, 0.1689, 0.9601], ["Ta", 0.4909, 0.9862, 0.7847], ["Ta", 0.7509, 0.3494, 0.7728], ["Ta", 0.9928, 0.3062, 0.6629], ["O", 0.2841, 0.2956, 0.69], ["O", 0.9575, 0.6281, 0.69], ["Ta", 0.3424, 0.794, 0.7319], ["O", 0.6314, 0.0557, 0.6859], ["O", 0.9775, 0.1467, 0.686], ["O", 0.9565, 0.4517, 0.9624], ["O", 0.7777, 0.8962, 0.8583], ["O", 0.1257, 0.351, 0.7457], ["O", 0.1691, 0.9525, 0.8163], ["O", 0.7747, 0.4601, 0.9159], ["Si", 0.9971, 0.3661, 0.8748], ["Ta", 0.9262, 0.0343, 0.8727], ["O", 0.4912, 0.5243, 0.6966], ["Ta", 0.35, 0.8545, 0.9372], ["Ta", 0.4544, 0.3442, 0.6719], ["O", 0.4538, 0.1669, 0.689], ["O", 0.4083, 0.9596, 0.8239]]}, "structure_after_r2scan": {"lattice_angstrom": [[9.567, 5.524, 0.0], [-9.567, 5.524, 0.0], [0.0, 0.0, 46.648]], "sites_fractional": [["Ga", 0.9977, 0.4974, 0.6003], ["Ga", 0.1658, 0.835, 0.6006], ["Ga", 0.9968, 0.9985, 0.6004], ["Ga", 0.1648, 0.336, 0.6002], ["Ga", 0.3369, 0.6713, 0.6043], ["Ga", 0.3341, 0.1692, 0.6025], ["Ga", 0.4977, 0.4969, 0.6014], ["Ga", 0.6658, 0.8383, 0.602], ["Ga", 0.4952, 0.0012, 0.6013], ["Ga", 0.6652, 0.3328, 0.6004], ["Ga", 0.8322, 0.6659, 0.6007], ["Ga", 0.8322, 0.166, 0.6002], ["N", 0.1675, 0.6668, 0.5892], ["N", 0.3314, 0.0031, 0.5872], ["N", 0.1662, 0.1672, 0.5886], ["N", 0.3341, 0.5043, 0.5885], ["N", 0.4988, 0.8361, 0.5876], ["N", 0.4982, 0.332, 0.5869], ["N", 0.6645, 0.6684, 0.5891], ["N", 0.8322, 0.9993, 0.5869], ["N", 0.6639, 0.1649, 0.5877], ["N", 0.833, 0.5001, 0.5866], ["N", 0.9983, 0.8325, 0.5873], ["N", 0.9981, 0.3336, 0.586], ["Ga", 0.1675, 0.6666, 0.5466], ["Ga", 0.3337, 0.0011, 0.5458], ["Ga", 0.1672, 0.1668, 0.5463], ["Ga", 0.3337, 0.5015, 0.5464], ["Ga", 0.4996, 0.8336, 0.5462], ["Ga", 0.4995, 0.3328, 0.5457], ["Ga", 0.6662, 0.6672, 0.5465], ["Ga", 0.8328, 0.9997, 0.5456], ["Ga", 0.666, 0.1661, 0.546], ["Ga", 0.8334, 0.4999, 0.5455], ["Ga", 0.9998, 0.833, 0.5457], ["Ga", 0.9996, 0.3334, 0.5452], ["N", 0.0, 0.5, 0.5321], ["N", 0.1667, 0.8333, 0.5321], ["N", 0.0, 0.0, 0.5321], ["N", 0.1667, 0.3333, 0.5321], ["N", 0.3333, 0.6667, 0.5321], ["N", 0.3333, 0.1667, 0.5321], ["N", 0.5, 0.5, 0.5321], ["N", 0.6667, 0.8333, 0.5321], ["N", 0.5, 0.0, 0.5321], ["N", 0.6667, 0.3333, 0.5321], ["N", 0.8333, 0.6667, 0.5321], ["N", 0.8333, 0.1667, 0.5321], ["Ga", 0.0, 0.5, 0.4901], ["Ga", 0.1667, 0.8333, 0.4901], ["Ga", 0.0, 0.0, 0.4901], ["Ga", 0.1667, 0.3333, 0.4901], ["Ga", 0.3333, 0.6667, 0.4901], ["Ga", 0.3333, 0.1667, 0.4901], ["Ga", 0.5, 0.5, 0.4901], ["Ga", 0.6667, 0.8333, 0.4901], ["Ga", 0.5, 0.0, 0.4901], ["Ga", 0.6667, 0.3333, 0.4901], ["Ga", 0.8333, 0.6667, 0.4901], ["Ga", 0.8333, 0.1667, 0.4901], ["N", 0.1667, 0.6667, 0.4764], ["N", 0.3333, 1.0, 0.4764], ["N", 0.1667, 0.1667, 0.4764], ["N", 0.3333, 0.5, 0.4764], ["N", 0.5, 0.8333, 0.4764], ["N", 0.5, 0.3333, 0.4764], ["N", 0.6667, 0.6667, 0.4764], ["N", 0.8333, 1.0, 0.4764], ["N", 0.6667, 0.1667, 0.4764], ["N", 0.8333, 0.5, 0.4764], ["N", 0.0, 0.8333, 0.4764], ["N", 1.0, 0.3333, 0.4764], ["Ga", 0.1667, 0.6667, 0.4344], ["Ga", 0.3333, 1.0, 0.4344], ["Ga", 0.1667, 0.1667, 0.4344], ["Ga", 0.3333, 0.5, 0.4344], ["Ga", 0.5, 0.8333, 0.4344], ["Ga", 0.5, 0.3333, 0.4344], ["Ga", 0.6667, 0.6667, 0.4344], ["Ga", 0.8333, 1.0, 0.4344], ["Ga", 0.6667, 0.1667, 0.4344], ["Ga", 0.8333, 0.5, 0.4344], ["Ga", 0.0, 0.8333, 0.4344], ["Ga", 1.0, 0.3333, 0.4344], ["N", 0.0, 0.5, 0.4207], ["N", 0.1667, 0.8333, 0.4207], ["N", 0.0, 0.0, 0.4207], ["N", 0.1667, 0.3333, 0.4207], ["N", 0.3333, 0.6667, 0.4207], ["N", 0.3333, 0.1667, 0.4207], ["N", 0.5, 0.5, 0.4207], ["N", 0.6667, 0.8333, 0.4207], ["N", 0.5, 0.0, 0.4207], ["N", 0.6667, 0.3333, 0.4207], ["N", 0.8333, 0.6667, 0.4207], ["N", 0.8333, 0.1667, 0.4207], ["Ga", 0.0, 0.5, 0.3788], ["Ga", 0.1667, 0.8333, 0.3788], ["Ga", 0.0, 0.0, 0.3788], ["Ga", 0.1667, 0.3333, 0.3788], ["Ga", 0.3333, 0.6667, 0.3788], ["Ga", 0.3333, 0.1667, 0.3788], ["Ga", 0.5, 0.5, 0.3788], ["Ga", 0.6667, 0.8333, 0.3788], ["Ga", 0.5, 0.0, 0.3788], ["Ga", 0.6667, 0.3333, 0.3788], ["Ga", 0.8333, 0.6667, 0.3788], ["Ga", 0.8333, 0.1667, 0.3788], ["N", 0.1667, 0.6667, 0.3651], ["N", 0.3333, 1.0, 0.3651], ["N", 0.1667, 0.1667, 0.3651], ["N", 0.3333, 0.5, 0.3651], ["N", 0.5, 0.8333, 0.3651], ["N", 0.5, 0.3333, 0.3651], ["N", 0.6667, 0.6667, 0.3651], ["N", 0.8333, 1.0, 0.3651], ["N", 0.6667, 0.1667, 0.3651], ["N", 0.8333, 0.5, 0.3651], ["N", 0.0, 0.8333, 0.3651], ["N", 1.0, 0.3333, 0.3651], ["H", 0.3333, 1.0, 0.3432], ["H", 0.1667, 0.1667, 0.3432], ["H", 0.3333, 0.5, 0.3432], ["H", 0.5, 0.8333, 0.3432], ["H", 0.6667, 0.6667, 0.3432], ["H", 0.6667, 0.1667, 0.3432], ["H", 0.8333, 0.5, 0.3432], ["H", 0.0, 0.8333, 0.3432], ["H", 1.0, 0.3333, 0.3432], ["Ga", 0.9967, 0.4954, 0.0002], ["Ga", 0.1697, 0.8286, 0.001], ["Ga", 0.0059, 0.9966, 0.9987], ["Ga", 0.165, 0.3331, 0.0027], ["Ga", 0.3381, 0.6697, 0.9985], ["Ga", 0.334, 0.1692, 0.9995], ["Ga", 0.5028, 0.5041, 0.9994], ["Ga", 0.6685, 0.8348, 0.9996], ["Ga", 0.5025, 0.0016, 0.9998], ["Ga", 0.666, 0.3321, 0.0027], ["Ga", 0.8363, 0.6654, 0.0024], ["Ga", 0.8344, 0.1667, 0.0014], ["N", 0.1672, 0.6598, 0.0136], ["N", 0.3352, 0.0023, 0.0132], ["N", 0.1663, 0.1654, 0.0137], ["N", 0.3351, 0.5017, 0.0131], ["N", 0.5028, 0.8351, 0.014], ["N", 0.4989, 0.336, 0.0133], ["N", 0.67, 0.6694, 0.0137], ["N", 0.8392, 0.9993, 0.0124], ["N", 0.6667, 0.1645, 0.0149], ["N", 0.8331, 0.4984, 0.0152], ["N", 0.005, 0.8326, 0.0141], ["N", 0.9981, 0.3314, 0.0151], ["Ga", 0.1669, 0.6651, 0.0554], ["Ga", 0.3341, 0.0007, 0.0553], ["Ga", 0.1663, 0.1658, 0.0556], ["Ga", 0.334, 0.5012, 0.0554], ["Ga", 0.5002, 0.8336, 0.0555], ["Ga", 0.4993, 0.3339, 0.0555], ["Ga", 0.6668, 0.6672, 0.0556], ["Ga", 0.8344, 0.9997, 0.0551], ["Ga", 0.6663, 0.1656, 0.0562], ["Ga", 0.8338, 0.4998, 0.0564], ["Ga", 0.0011, 0.8339, 0.0558], ["Ga", 0.9993, 0.3333, 0.0563], ["N", 0.0, 0.5, 0.0694], ["N", 0.1667, 0.8333, 0.0694], ["N", 0.0, 0.0, 0.0694], ["N", 0.1667, 0.3333, 0.0694], ["N", 0.3333, 0.6667, 0.0694], ["N", 0.3333, 0.1667, 0.0694], ["N", 0.5, 0.5, 0.0694], ["N", 0.6667, 0.8333, 0.0694], ["N", 0.5, 0.0, 0.0694], ["N", 0.6667, 0.3333, 0.0694], ["N", 0.8333, 0.6667, 0.0694], ["N", 0.8333, 0.1667, 0.0694], ["Ga", 0.0, 0.5, 0.1114], ["Ga", 0.1667, 0.8333, 0.1114], ["Ga", 0.0, 0.0, 0.1114], ["Ga", 0.1667, 0.3333, 0.1114], ["Ga", 0.3333, 0.6667, 0.1114], ["Ga", 0.3333, 0.1667, 0.1114], ["Ga", 0.5, 0.5, 0.1114], ["Ga", 0.6667, 0.8333, 0.1114], ["Ga", 0.5, 0.0, 0.1114], ["Ga", 0.6667, 0.3333, 0.1114], ["Ga", 0.8333, 0.6667, 0.1114], ["Ga", 0.8333, 0.1667, 0.1114], ["N", 0.1667, 0.6667, 0.1251], ["N", 0.3333, 1.0, 0.1251], ["N", 0.1667, 0.1667, 0.1251], ["N", 0.3333, 0.5, 0.1251], ["N", 0.5, 0.8333, 0.1251], ["N", 0.5, 0.3333, 0.1251], ["N", 0.6667, 0.6667, 0.1251], ["N", 0.8333, 1.0, 0.1251], ["N", 0.6667, 0.1667, 0.1251], ["N", 0.8333, 0.5, 0.1251], ["N", 0.0, 0.8333, 0.1251], ["N", 1.0, 0.3333, 0.1251], ["Ga", 0.1667, 0.6667, 0.167], ["Ga", 0.3333, 1.0, 0.167], ["Ga", 0.1667, 0.1667, 0.167], ["Ga", 0.3333, 0.5, 0.167], ["Ga", 0.5, 0.8333, 0.167], ["Ga", 0.5, 0.3333, 0.167], ["Ga", 0.6667, 0.6667, 0.167], ["Ga", 0.8333, 1.0, 0.167], ["Ga", 0.6667, 0.1667, 0.167], ["Ga", 0.8333, 0.5, 0.167], ["Ga", 0.0, 0.8333, 0.167], ["Ga", 1.0, 0.3333, 0.167], ["N", 0.0, 0.5, 0.1808], ["N", 0.1667, 0.8333, 0.1808], ["N", 0.0, 0.0, 0.1808], ["N", 0.1667, 0.3333, 0.1808], ["N", 0.3333, 0.6667, 0.1808], ["N", 0.3333, 0.1667, 0.1808], ["N", 0.5, 0.5, 0.1808], ["N", 0.6667, 0.8333, 0.1808], ["N", 0.5, 0.0, 0.1808], ["N", 0.6667, 0.3333, 0.1808], ["N", 0.8333, 0.6667, 0.1808], ["N", 0.8333, 0.1667, 0.1808], ["Ga", 0.0, 0.5, 0.2227], ["Ga", 0.1667, 0.8333, 0.2227], ["Ga", 0.0, 0.0, 0.2227], ["Ga", 0.1667, 0.3333, 0.2227], ["Ga", 0.3333, 0.6667, 0.2227], ["Ga", 0.3333, 0.1667, 0.2227], ["Ga", 0.5, 0.5, 0.2227], ["Ga", 0.6667, 0.8333, 0.2227], ["Ga", 0.5, 0.0, 0.2227], ["Ga", 0.6667, 0.3333, 0.2227], ["Ga", 0.8333, 0.6667, 0.2227], ["Ga", 0.8333, 0.1667, 0.2227], ["N", 0.1667, 0.6667, 0.2364], ["N", 0.3333, 1.0, 0.2364], ["N", 0.1667, 0.1667, 0.2364], ["N", 0.3333, 0.5, 0.2364], ["N", 0.5, 0.8333, 0.2364], ["N", 0.5, 0.3333, 0.2364], ["N", 0.6667, 0.6667, 0.2364], ["N", 0.8333, 1.0, 0.2364], ["N", 0.6667, 0.1667, 0.2364], ["N", 0.8333, 0.5, 0.2364], ["N", 0.0, 0.8333, 0.2364], ["N", 1.0, 0.3333, 0.2364], ["H", 0.3333, 1.0, 0.2583], ["H", 0.1667, 0.1667, 0.2583], ["H", 0.3333, 0.5, 0.2583], ["H", 0.5, 0.8333, 0.2583], ["H", 0.6667, 0.6667, 0.2583], ["H", 0.6667, 0.1667, 0.2583], ["H", 0.8333, 0.5, 0.2583], ["H", 0.0, 0.8333, 0.2583], ["H", 1.0, 0.3333, 0.2583], ["O", 0.2286, 0.8943, 0.8677], ["O", 0.3772, 0.3382, 0.8037], ["O", 0.4807, 0.455, 0.6397], ["Ta", 0.485, 0.4803, 0.7756], ["Si", 0.2967, 0.9931, 0.8393], ["Ta", 0.1825, 0.0621, 0.9331], ["O", 0.6609, 0.4099, 0.6883], ["O", 0.3453, 0.1685, 0.643], ["Ta", 0.4267, 0.7038, 0.8032], ["O", 0.322, 0.5988, 0.7258], ["O", 0.0983, 0.5509, 0.8082], ["O", 0.544, 0.6318, 0.806], ["Ta", 0.1158, 0.9232, 0.7782], ["Ta", 0.2176, 0.1836, 0.8193], ["O", 0.9744, 0.4881, 0.8602], ["O", 0.5681, 0.6615, 0.7512], ["O", 0.8067, 0.8545, 0.6944], ["Ta", 0.6406, 0.6948, 0.7142], ["O", 0.1698, 0.4316, 0.878], ["O", 0.5057, 0.9948, 0.9599], ["O", 0.0204, 0.7401, 0.7958], ["O", 0.9798, 0.364, 0.9116], ["O", 0.5172, 0.5482, 0.9608], ["O", 0.3624, 0.1592, 0.8424], ["Ta", 0.3288, 0.6224, 0.8801], ["O", 0.6259, 0.4356, 0.771], ["O", 0.295, 0.9849, 0.9213], ["Ta", 0.1487, 0.363, 0.9257], ["Ta", 0.9757, 0.9844, 0.6781], ["Ta", 0.0943, 0.3966, 0.786], ["O", 0.9716, 0.972, 0.6395], ["O", 0.8509, 0.1761, 0.6387], ["O", 0.1206, 0.4287, 0.6922], ["O", 0.0243, 0.7356, 0.9088], ["O", 0.3211, 0.5193, 0.9231], ["O", 0.814, 0.1632, 0.9617], ["Ta", 0.5291, 0.6788, 0.9342], ["Ta", 0.517, 0.8667, 0.6634], ["Ta", 0.8275, 0.4938, 0.6608], ["O", 0.1136, 0.2902, 0.8128], ["O", 0.1424, 0.3462, 0.6385], ["O", 0.1642, 0.2097, 0.9142], ["Ta", 0.7995, 0.3328, 0.9395], ["O", 0.467, 0.9938, 0.6412], ["Si", 0.0688, 0.8298, 0.8789], ["O", 0.1168, 0.0932, 0.7838], ["O", 0.5016, 0.6529, 0.8907], ["O", 0.3041, 0.5245, 0.7844], ["O", 0.3006, 0.9882, 0.7709], ["O", 0.3488, 0.875, 0.6895], ["O", 0.145, 0.9847, 0.6873], ["O", 0.6021, 0.1763, 0.7894], ["O", 0.0169, 0.8578, 0.7435], ["O", 0.0489, 0.9571, 0.8931], ["O", 0.3737, 0.3883, 0.7442], ["O", 0.5711, 0.8949, 0.7976], ["O", 0.835, 0.6389, 0.6395], ["Ta", 0.301, 0.9939, 0.666], ["O", 0.6684, 0.8473, 0.9595], ["O", 0.895, 0.3144, 0.7835], ["O", 0.9659, 0.7257, 0.8547], ["O", 0.3745, 0.7124, 0.6429], ["O", 0.0373, 0.9764, 0.9593], ["O", 0.6953, 0.1675, 0.9153], ["O", 0.1285, 0.1634, 0.8553], ["Ta", 0.7036, 0.0177, 0.9326], ["O", 0.2777, 0.7257, 0.9034], ["O", 0.5277, 0.7923, 0.7009], ["Ta", 0.2401, 0.4085, 0.7181], ["O", 0.8611, 0.6609, 0.9637], ["O", 0.6696, 0.3444, 0.6393], ["O", 0.7779, 0.6497, 0.7256], ["O", 0.3462, 0.7653, 0.7715], ["Ta", 0.9599, 0.6694, 0.7288], ["O", 0.6619, 0.3143, 0.9638], ["O", 0.1659, 0.7364, 0.7302], ["O", 0.8423, 0.0204, 0.9107], ["O", 0.137, 0.3316, 0.9638], ["O", 0.6921, 0.2538, 0.737], ["Ta", 0.6536, 0.2193, 0.6982], ["O", 0.2058, 0.8077, 0.9634], ["O", 0.3807, 0.706, 0.9594], ["O", 0.8404, 0.332, 0.6837], ["O", 0.7097, 0.6995, 0.9192], ["O", 0.8992, 0.5149, 0.7521], ["O", 0.9148, 0.2131, 0.8655], ["O", 0.3562, 0.6819, 0.8424], ["O", 0.6567, 0.8707, 0.6409], ["Ta", 0.8439, 0.6497, 0.9253], ["O", 0.9723, 0.471, 0.6404], ["O", 0.532, 0.8642, 0.9181], ["O", 0.8043, 0.4674, 0.8112], ["O", 0.497, 0.9696, 0.7414], ["O", 0.1829, 0.8686, 0.6393], ["Ta", 0.9713, 0.5992, 0.8247], ["O", 0.3114, 0.1747, 0.9602], ["Ta", 0.4772, 0.9872, 0.782], ["Ta", 0.7474, 0.3519, 0.7734], ["Ta", 0.9939, 0.3081, 0.6623], ["O", 0.2984, 0.311, 0.6901], ["O", 0.9508, 0.6221, 0.6902], ["Ta", 0.3531, 0.7849, 0.7277], ["O", 0.6361, 0.0558, 0.6851], ["O", 0.9912, 0.1548, 0.6858], ["O", 0.957, 0.4545, 0.962], ["O", 0.8452, 0.9298, 0.8488], ["O", 0.1069, 0.3339, 0.7481], ["O", 0.1568, 0.9714, 0.8216], ["O", 0.7786, 0.4641, 0.9156], ["Si", 0.9966, 0.3727, 0.8748], ["Ta", 0.9507, 0.0572, 0.8727], ["O", 0.5296, 0.5387, 0.6934], ["Ta", 0.3485, 0.8553, 0.9373], ["Ta", 0.4663, 0.3524, 0.6717], ["O", 0.4586, 0.1696, 0.6884], ["O", 0.3821, 0.9394, 0.8209]]}, "definitions": "The barrier for holes is the channel's valence edge less the insulator's, and that for electrons is the insulator's conduction edge less the channel's. By our own rule, the glass's valence edge passes over one filled level for every 20 anions, which in oxides usually puts it 0.2 to 0.7 eV under the highest, and with nitrogen can put it further. Its conduction edge passes over up to as many empty levels that are spread over fewer than ten atoms.", "run_times": ["r²SCAN and HSE06 on the channel's crystal (4 atoms): 11 s on 16 vCPUs (Intel Xeon).", "melt, quench and vibrations of the glass with PET-MAD, 6 runs (100 atoms): 1,555 to 1,980 s each on 4 vCPUs (AMD EPYC).", "r²SCAN relaxation of the glass in the DFT code, 6 runs (100 atoms): 198 to 371 s each on 16 vCPUs (AMD EPYC, Intel Xeon).", "levels of the glass in the DFT code, once with HSE06 and twice with dielectric-dependent PBE0, 6 runs (100 atoms): 230 to 503 s each on 16 vCPUs (AMD EPYC, Intel Xeon).", "melt and quench of the insulator on the channel with PET-MAD, 10 runs (284 atoms): 719 to 1,578 s each on 16 vCPUs (AMD EPYC, Intel Xeon).", "r²SCAN relaxation of the stack in the DFT code, 10 runs (374 atoms): 384 to 669 s each on 16 vCPUs (AMD EPYC, Intel Xeon)."]}